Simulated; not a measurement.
{"formula": "FeNi6Pt", "space_group": "P-6m2", "property": "relaxed structure and formation energy", "method": {"name": "r²SCAN", "program": "dft", "known_error": "On magnetic metals in our tests, it missed measured formation enthalpies by 0.08 eV per atom and volumes by 2% on average. Its competing phases and elements may have used any of our builds. Put on one zero, their energies agreed within 0.13 meV per atom in nine of ten, but about one magnetic run in fifty ended in another state."}, "notes": ["A learned potential took the relaxation's first steps, and DFT finished it. No distortion of lower symmetry was looked for, except any that an order of spins or orbitals brings, so the crystal may be unstable against one.", "The values with spin–orbit coupling rest on a further run, with no atom moved and the spins started along c. All the others leave it out.", "The hull is built from a list of measured and predicted phases of these elements, in the same method. Most of those were relaxed by a learned potential and then loosely by DFT, which in a few left the potential's cell as it was.", "In our tests the cohesive energies of 22 transition metals missed by 0.4 eV per atom on average, and a compound carries its elements' errors in proportion.", "The states at the Fermi level are averaged over about 0.1 eV.", "A label such as Ni1 counts that element's sites, in the structure's order.", "The formation energy is relative to ferromagnetic bcc Fe, ferromagnetic fcc Ni and fcc Pt.", "Our list of phases has no other structure of this formula, so none was compared.", "r²SCAN puts the magnetic metals Cr, Fe and Co too low in energy beside many of their compounds, so one that has been made can seem unstable, most of all where that element is among its competing phases. In our tests, the formation energies of CoSb, Co₂P, Zr₂Co, HfCo₂, FeGe, FeSi and Cr₃Si lay about 0.1 to 0.2 eV per atom above measured ones, but those of Pt's alloys with Cr or Fe (CrPt₃, FePt, FePt₃ and Fe₃Pt) lay about as far below.", "r²SCAN can give a metal moments that are too large, or that the real one lacks, and can choose the wrong order."], "structure": {"cell": {"a": 5.059, "c": 4.116}, "sites": [["Fe", "1a", 0, 0, 0], ["Ni", "3j", 0.5027, 0.4973, 0], ["Ni", "3k", 0.8306, 0.1694, 0.5], ["Pt", "1d", "1/3", "2/3", 0.5]], "relaxed_in": "r²SCAN", "before_relaxation": {"source": "a calculated one from the Alexandria database", "space_group": "P-6m2", "cell": {"a": 5.114, "c": 4.146}, "sites": [["Fe", "1a", 0, 0, 0], ["Ni", "3j", 0.5037, 0.4963, 0], ["Ni", "3k", 0.8321, 0.1679, 0.5], ["Pt", "1d", "1/3", "2/3", 0.5]]}}, "values": {"formation_energy_eV_per_atom": -0.06, "energy_above_hull_meV_per_atom": 61, "cohesive_energy_eV_per_atom": 4.84, "band_gap_eV": 0.0, "states_at_fermi_level_per_eV_per_atom": 1.24, "unenhanced_sommerfeld_coefficient_mJ_per_K2_per_mol_of_atoms": 2.92, "density_g_per_cm3": 10.98, "volume_Å3_per_atom": 11.4, "magnetic_order": "ferromagnetic", "kind_of_order_is_decided_in_this_method": true, "net_moment_μB_per_formula_unit": 8.03, "formation_energy_with_spin_orbit_eV_per_atom": -0.061, "band_gap_with_spin_orbit_eV": 0.0, "states_at_fermi_level_with_spin_orbit_per_eV_per_atom": 1.21, "dimensions_of_bonding": 3, "is_polar": false, "nearest_neighbours_Å": {"Ni–Ni": 2.49, "Fe–Ni": 2.53, "Ni–Pt": 2.53}, "neighbours": {"Fe": "12 Ni (6 at 2.53 and 6 at 2.54 Å) [anticuboctahedron]", "Ni1": "8 Ni (2 at 2.49, 4 at 2.51 and 2 at 2.57 Å), 2 Fe at 2.53 Å and 2 Pt at 2.54 Å [anticuboctahedron]", "Ni2": "8 Ni (2 at 2.49, 4 at 2.51 and 2 at 2.57 Å), 2 Pt at 2.53 Å and 2 Fe at 2.54 Å [anticuboctahedron]", "Pt": "12 Ni (6 at 2.53 and 6 at 2.54 Å) [anticuboctahedron]"}, "shortest_distances_of_other_pairs_Å": {"Fe–Pt": 3.57}, "lowest_mixture_of_other_formulas": [{"formula": "FeNi2Pt", "space_group": "P4/mmm", "share_of_atoms": 0.5, "formation_energy_eV_per_atom": -0.242, "structure_is_from": "Alexandria"}, {"formula": "Ni", "share_of_atoms": 0.5}], "energy_above_that_mixture_meV_per_atom": 61}, "run_times": {"relaxation_and_ground_state": ["The learned potential PET-OMat, first guess at the structure, which DFT may not use (8 atoms): 6 s on 4 vCPUs (AMD EPYC).", "r²SCAN single point, 7 runs: from 15 s (8 atoms, 640 k-points, light settings) to 2.2 min (16 atoms, 320 k-points, spin-polarised, light settings) on 4 vCPUs (Intel Xeon), summing to 5.1 min.", "r²SCAN single point, 4 runs (spin-polarised): from 35 s (16 atoms, 448 k-points) to 2.1 min (32 atoms, 160 k-points, light settings) on 16 vCPUs (Intel Xeon), summing to 4.4 min.", "r²SCAN relaxation, 3 runs (spin-polarised): from 16 s (8 atoms, 576 k-points, 5 steps) to 58 s (16 atoms, 320 k-points, 6 steps) on 16 vCPUs (Intel Xeon), summing to 1.9 min.", "r²SCAN single point with band energies (8 atoms, 1,200 k-points, bands at 209 k-points, spin-polarised): 32 s on 16 vCPUs (Intel Xeon).", "r²SCAN single point with density of states (8 atoms, 252 k-points, 2,016-point k-mesh for the density of states, spin-polarised): 40 s on 4 vCPUs (Intel Xeon).", "r²SCAN+SOC single point with density of states (8 atoms, 252 k-points, 2,016-point k-mesh for the density of states): 37 s on 16 vCPUs (Intel Xeon).", "Together these used 2.4 vCPU-hours."]}}